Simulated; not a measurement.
{"formula": "BiTa7O19", "space_group": "P-6c2", "property": "point defect", "of": {"defect": "Ti on Ta's site", "site": ["Ta", "12l", 0.0266, 0.3341, 0.1564]}, "method": {"name": "HSE06 supercell at one k-point, with the atoms held where r²SCAN left them after a search in PBEsol, and corrected for its size", "program": "VASP 6.6.1, with our DFT code for the band gap and the permittivities, and pydefect 0.10.1 for the correction", "known_error": "Only two deep acceptors' levels were checked, which were 0.06 and 0.13 eV deeper than measured; it binds localised holes less deeply than our study in r²SCAN, by up to 2 eV in the widest gaps."}, "notes": ["Where Ti has a partly filled d or f shell, its levels are less sure, since its structures and spins come from semilocal functionals, and a hybrid too can misplace such a shell.", "This Ti has no valence electron left to give once the defect's charge is −1, so at +3 the further holes are on the host's atoms. Only the nearest neighbours are listed, so longer bonds may be left out.", "The remaining notes are on the crystal's structure and ground state.", "With spin–orbit coupling a gap in r²SCAN is usually too narrow, so it needn't be nearer the real one than the gap without."], "caution": "Some of these results are doubtful; see the notes after them.", "structure": {"cell": {"a": 6.226, "c": 20.055}, "sites": [["Bi", "2a", 0, 0, 0], ["Ta", "2c", "1/3", "2/3", 0], ["Ta", "12l", 0.0266, 0.3341, 0.1564], ["O", "4g", 0, 0, 0.134], ["O", "4h", "1/3", "2/3", 0.1669], ["O", "6k", 0.0437, 0.2922, 0.25], ["O", "12l", 0.0991, 0.3832, 0.0571], ["O", "12l", 0.4209, 0.0875, 0.6537]], "relaxed_in": "r²SCAN", "starting_structure": "a measured one from the Crystallography Open Database"}, "values": {"host_band_gap_eV": 4.42, "stable_charges": null, "transition_levels": [{"charges": "+3/+2", "above_valence_band_eV": 0.6, "below_conduction_band_eV": 3.82}, {"charges": "+2/-1", "above_valence_band_eV": null, "below_conduction_band_eV": null}]}, "ground_state": {"method": "r²SCAN", "program": "our DFT code", "energy_above_hull_meV_per_atom": 0, "magnetic_order": "none"}, "notes_on_the_results": {"notes": ["Charges from +3 to −2 were calculated, in a supercell of 162 atoms whose images lie 10.8 Å apart. There, at one mean-value k-point, away from Γ, VASP relaxed 20 defect structures with PBEsol, and then, with r²SCAN, the best at each charge that the defect held. A relaxation stops, often at its first step in the second functional, once it is predicted to gain under 4 meV more in the first or 8 meV in the second, and that gain is counted. One that runs out of steps may have up to 50 meV left. The size correction (after Kumagai and Oba) uses a static permittivity of 40 to 75 by axis. Of two sites it is on the one that is lowest at a charge of −1, by 0.00 eV in PBEsol. Its other charges were started only there, and on another site its levels may differ.", "VASP then ran HSE06 on seven of the defect's structures and on the perfect cell, with the atoms held. Those are the states that were stable in r²SCAN or might become so, with any other spin that lay lowest in PBEsol but that neither of the two could hold, and the hybrid hasn't tested any other charge. The valence-band top is the perfect cell's highest level, moved by r²SCAN's step from its k-point to the true top, and the gap of 4.4 eV is HSE06's by our DFT code. These values leave out spin–orbit coupling, which narrows the ground state's gap by 0.31 eV.", "The study in r²SCAN has these doubts. The closed shell at a charge of +1 came out unstable beside a stable open one, from whose structure it wasn't started. So a lower form or spin of it may have been missed, and its energy and levels aren't settled. By this method a hole also traps itself in the perfect crystal, by 0.62 eV, so no more than the rest of its depth binds it to the defect. The hybrid ran only on its structures, so a level beside a charge of +1 isn't settled here either.", "As the Fermi level rises through the gap, the defect's charge seems to go from +3 to +2, then −1. (+3/+2) lies 0.60 eV above the valence-band top and 3.82 eV below the conduction-band bottom. (+2/−1) isn't settled, and came out 0.98 eV above the valence-band top and 3.43 eV below the conduction-band bottom. It takes more than one electron at once (negative U), and there the charge +1 lies 0.82 eV higher and 0 lies 0.29 eV higher.", "Counting from the valence-band top, the study from r²SCAN's energies, in the same gap, has (+3/+2) at 0.48 eV; (+2/0) at 0.80 eV; (0/−1) at 0.91 eV. That study's energy at a charge of 0 isn't plain r²SCAN's, whose self-interaction tends to spread a carrier. The trapped hole's energy is taken from its orbital, as calculated in the same structure without that carrier. Not all of that study's levels are settled.", "At a charge of −1, it has 6 O at 1.87 to 2.13 Å, where Ta had 6 O at 1.91 to 2.05 Å. At a charge of +2, with one unpaired electron and 91% of the atoms' spin on two O, it has 7 O at 1.83 to 2.17 Å, where Ta had 6 O at 1.91 to 2.05 Å, and lies 0.4 Å off the site, and one O atom has moved 1.9 Å off its site, and two O have formed a bond of 1.35 Å. At a charge of +3, it has 7 O at 1.80 to 2.14 Å, where Ta had 6 O at 1.91 to 2.05 Å, and lies 0.5 Å off the site, and one O atom has moved 1.9 Å off its site, and two O have formed a bond of 1.44 Å.", "At a charge of −2, HSE06 leaves a force of 1.6 eV/Å, net of any in the perfect cell, on an atom of a localised state that misses being stable by 0.05 eV, so that state might gain up to some tenths of an eV by relaxing. With self-interaction taken out, the study in r²SCAN traps a hole 0.91 eV from the valence-band top, at a charge of 0. Methods can differ by half an eV or more on such a carrier, even on one structure.", "In the study in r²SCAN, the last hole at a charge of +3 is bound hardly more deeply, if at all, than one that traps itself in the perfect crystal, which gains 0.62 eV with its self-interaction avoided. So it may belong or pass to the host, and that charge may not be stable. In such a compound of Bi and Ta, HSE06's gap may be too wide as well as too narrow, and the levels' depths err with it.", "The remaining notes are on the crystal's structure and ground state.", "The ground state's band edges weren't searched for again with spin–orbit coupling, so its gap with that may be too wide.", "Without spin–orbit coupling, a wide gap in r²SCAN of an oxide of Bi is typically within about 10% of the measured edge of absorption."]}, "run_times": {"this_property": ["Our DFT code, r²SCAN single point (54 atoms, 32 k-points): 49 s on 4 vCPUs (AMD EPYC).", "Our DFT code, HSE06 single point with band energies (54 atoms, 9 k-points, bands at 1 k-point): 3.2 min on 16 vCPUs (AMD EPYC).", "Our DFT code, r²SCAN single point with band energies (54 atoms, 50 k-points, bands at 4 k-points): 45 s on 4 vCPUs (Intel Xeon 6975P-C).", "Our DFT code, r²SCAN DFPT Γ-point phonons, permittivity and Born charges with their ground state (54 atoms, 32 k-points, further k-points of its own for the field's response): 8.1 min on 16 vCPUs (AMD EPYC).", "pydefect, finite-size charge corrections, 37 runs: 2 to 15 s each on 4 vCPUs, summing to 2.2 min.", "Its runs, timed or not, include those on the perfect crystal, and the semilocal search for the defect's structures."]}}